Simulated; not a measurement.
{"formula": "PbS2", "space_group": "Pa-3", "property": "electric field gradients and quadrupole couplings", "method": {"name": "r²SCAN+rVV10", "program": "dft", "known_error": "In our tests on 74 crystals, 83 quadrupole couplings of various elements lay typically 10% from the measured ones, and within 25% four times in five, though small ones can be far off."}, "notes": ["The gradients are for atoms at rest. Vzz is the tensor's principal value of largest size. A coupling is the size of eQVzz/h, for the isotope's tabulated quadrupole moment Q (Stone, IAEA, INDC(NDS)-0833, 2021).", "Spin–orbit coupling is left out, which can move the gradients at and beside Pb. In our tests it moved some heavy elements' by next to nothing, and Bi's in Bi₂Se₃ by over half.", "We haven't compared a gradient at Pb with measurement, so the known error doesn't cover it.", "The remaining notes are on the crystal's structure and ground state.", "Without spin–orbit coupling, the gap in r²SCAN+rVV10 of a compound of Pb, Bi or Po can be far wider than the real one, as it is in PbTe and Bi₂Te₃.", "With spin–orbit coupling a gap in r²SCAN+rVV10 is usually too narrow, so it needn't be nearer the real one than the gap without."], "caution": "The crystal's structure or ground state is in some doubt; see the notes after the results.", "structure": {"cell": {"a": 6.885}, "sites": [["Pb", "4a", 0, 0, 0], ["S", "8c", 0.4128, 0.4128, 0.4128]], "relaxed_in": "r²SCAN+rVV10", "starting_structure": "a calculated one from the Open Quantum Materials Database"}, "values": {"sites": {"Pb": {"Vzz_1e21_V_per_m2": 1.01, "asymmetry": 0.0}, "S": {"Vzz_1e21_V_per_m2": 23.5, "asymmetry": 0.0, "Vzz_axis": "along ⟨111⟩ (towards a neighbouring S)", "isotope": "33S", "quadrupole_coupling_size_MHz": 39.4, "highest_NQR_line_MHz": 19.7}}}, "ground_state": {"method": "r²SCAN+rVV10", "program": "dft", "energy_above_hull_meV_per_atom": 73, "magnetic_order": "none"}, "notes_on_the_results": {"notes": ["Among the atoms of S, Vzz lies along 4 different directions.", "By Löwdin's projections, S's p orbital along the axis of Vzz holds 1.05 electrons, and the two across it 1.68 each on average. These counts move charge from anions to cations, so they compare only between sites with like neighbours, and to about 0.03 electron. In our tests such counts followed large changes of a gradient, but not always those of about 10%.", "The remaining notes are on the crystal's structure and ground state.", "Another structure of this formula, one from the Materials Project in space group I4/mcm, lies 46 meV per atom below the crystal."]}, "run_times": {"this_property": ["r²SCAN+rVV10 single point with electric field gradients (12 atoms, 128 k-points): 5 s on 4 vCPUs (AMD EPYC).", "r²SCAN+rVV10 single point (12 atoms, 128 k-points): 6 s on 4 vCPUs (AMD EPYC).", "Together these used 44 vCPU-seconds."]}}